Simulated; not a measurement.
{"formula": "SrRh2(P2O7)2", "space_group": "P-1", "property": "quasiparticle band gap", "method": {"name": "G₀W₀ from r²SCAN, without phonons or spin–orbit coupling, but for the values that name the coupling", "program": "dft", "known_error": "In our tests on nine compounds of Fe, Co, Ni, Ru or Pt without moments, whose gaps are under 3 eV, G₀W₀ from r²SCAN missed the measured gap by 0.25 eV on average, and was usually too wide."}, "notes": ["For the gap with spin–orbit coupling, each band edge is moved as the coupling moves it in r²SCAN.", "Excitons absorb light below this gap: by some tens of meV in a covalent semiconductor, by up to several tenths of an eV in an oxide, and by 1 to 4 eV where molecular ions or separate groups, such as NO₂⁻ or VO₄³⁻, hold them.", "The DFT code gives the quasiparticle levels, and our own scripts extrapolate them in plane waves and k-points and interpolate them onto a denser mesh of k-points.", "Coordinates of k are in the reciprocal axes of the conventional cell."], "caution": "Some of these results are doubtful; see the notes after them.", "values": {"band_gap_eV": 4.01, "gap_type": "indirect", "valence_top_at": "near k = (0.5, −0.25, 0.25)", "conduction_bottom_at": "Γ", "least_direct_gap_eV": 4.08, "least_direct_gap_at": "zone-boundary point k = (0.5, 0, −0.5)", "numerical_error_eV": 0.06, "quasiparticle_weight_at_valence_top": 0.76, "quasiparticle_weight_at_conduction_bottom": 0.77, "gap_between_the_same_states_in_r²SCAN_eV": 1.85, "gap_between_the_same_states_with_bare_exchange_eV": 13.3, "band_gap_with_spin_orbit_eV": 4.02, "least_direct_gap_with_spin_orbit_eV": 4.08}, "structure": {"cell": {"a": 4.785, "b": 7.136, "c": 7.758, "alpha": 91.18, "beta": 91.66, "gamma": 107.78}, "sites": [["Sr", "1a", 0, 0, 0], ["Rh", "1b", 0, 0, 0.5], ["Rh", "1e", 0.5, 0.5, 0], ["P", "2i", 0.0507, 0.6309, 0.7617], ["P", "2i", 0.3784, 0.7593, 0.3073], ["O", "2i", 0.0892, 0.3522, 0.0646], ["O", "2i", 0.1043, 0.8272, 0.677], ["O", "2i", 0.1759, 0.8901, 0.2968], ["O", "2i", 0.1789, 0.5404, 0.3488], ["O", "2i", 0.3377, 0.5852, 0.7839], ["O", "2i", 0.3969, 0.1974, 0.5471], ["O", "2i", 0.4986, 0.758, 0.124]], "relaxed_in": "r²SCAN", "starting_structure": "a guess, made by putting other elements into another crystal's structure, and relaxing or resizing it with learned potentials"}, "ground_state": {"method": "r²SCAN", "program": "dft", "energy_above_hull_meV_per_atom": 0, "band_gap_eV": 1.83, "magnetic_order": "none"}, "notes_on_the_results": {"notes": ["In r²SCAN the valence-band top is at the zone-boundary point k = (0.5, 0, −0.5), where G₀W₀'s band is too near its own top to tell which is higher.", "On 32 k-points, with the screening and the empty bands cut off at 100 eV, G₀W₀'s gap is an unconverged 3.85 eV. Extrapolating the mesh, from 12 and 32 points, changes that by −0.01 eV. Extrapolating the basis, by runs with harder PAW files and cutoffs of up to 260 eV on a coarser mesh, and by a remainder that is fitted to higher cutoffs in small cells, changes it by +0.17 eV. The numerical error is about ±0.06 eV, mostly from the basis.", "G₀W₀ more than doubles r²SCAN's gap, so it depends more than usual on that start. In our tests on 14 such crystals, a start from HSE06 gave 0.1 to 1.3 eV more, with a median of 0.45.", "Spin–orbit coupling changes r²SCAN's gap by under 0.02 eV."]}, "run_times": {"this_property": ["G₀W₀@r²SCAN quasiparticle energies with their ground state, 4 runs (21 atoms): from 32 s (4 k-points, 646 bands, 100 eV screening cutoff) to 2.5 min (4 k-points, 1,287 bands, 165 eV screening cutoff) on 4 vCPUs (Intel Xeon), summing to 4.9 min.", "G₀W₀@r²SCAN quasiparticle energies with their ground state, 2 runs (21 atoms): 59 s (32 k-points, 646 bands, 100 eV screening cutoff) and 2.0 min (4 k-points, 2,473 bands, 260 eV screening cutoff) on 16 vCPUs (Intel Xeon).", "r²SCAN single point with band energies (21 atoms, 48 k-points, bands at 17 k-points): 10 s on 16 vCPUs (Intel Xeon).", "r²SCAN+SOC single point with band energies (21 atoms, 48 k-points, with a search for the band edges over many further k-points): 37 s on 16 vCPUs (Intel Xeon).", "Together these used 79 vCPU-minutes."]}}